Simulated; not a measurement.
{"material": "amorphous SiO₂/largely crystalline HfO₂ with an oxide layer of 50% Po and 50% Ta", "family": "dipole layers between amorphous silica and largely crystalline hafnia", "design": {"dopant": "Po", "codopant": "Ta", "share": 50}, "added_cations_1e14_per_cm2": {"Po": 3.63, "Ta": 3.63}, "method": "Learned potentials made this structure. NEP89 quenched the two films, and PET-MAD relaxed them, and then, with every mass set to 25 u, melted the middle of the stack at 5000 K, held it at 3200 K for 4.5 ps, cooled it to 1400 K in 9 ps and then to 100 K, and relaxed it. r²SCAN at 500 eV (PAW, Γ point, dipole correction) then relaxed it for up to 12 steps, towards 0.12 eV/Å. Atoms tagged 0 stayed where the potentials put them, and those tagged 2 moved as one body. The undoped stacks' and crystalline oxides' values were calculated beforehand in the DFT code, with the same PAW files. A threshold shift is the vacuum step of a blank, which is the same stack with a layer of HfO₂, less this stack's.", "check_against_measurements": "This method missed its check: for six elements, differences between mean shifts were 0.32 V off, where 0.25 was allowed and predicting no change gives 0.44. That supports a large change's direction, and not its size. The other quantities are unchecked. No measured shift was compared for Po.", "limits": "There is no silicon channel, gate metal or fixed charge, and the layer was put at the interface by hand. The potentials have no explicit long-range electrostatics. PET-MAD's energies favour large dipoles more than r²SCAN's do, so it probably exaggerates differences between layers. The slab's free faces can set its gap. The melt's height is fixed by an assumed volume for each oxide, which the added thickness mostly repeats.", "note": "This is one small glass. Its step scatters from glass to glass by 0.6 to 1.2 V, depending on the layer, so only the mean of many is a prediction. A state's shares are as the DFT code divides it among the atoms, and another division would give other shares.", "zero_of_the_shifts": "The blank only adds HfO₂ to HfO₂, which should shift nothing, yet its vacuum step lies 0.26 ± 0.05 V from that of the stack with no layer, for an unknown cause. So the zero of these shifts is unsure by about that much, and those from the blank were mostly more negative than the measured ones.", "threshold_shift_of_all_cells_V": {"mean": -0.796, "standard_error": 0.076, "cells": 125, "mean_from_the_stack_with_no_layer": -0.512}, "r2SCAN": {"vacuum_step_hafnia_less_silica_eV": 0.525, "slab_gap_eV": 1.405, "highest_filled_state_shares": {"Si": 0.0, "O": 0.95, "Hf": 0.04, "Po": 0.0, "Ta": 0.0}, "lowest_empty_state_shares": {"Si": 0.07, "O": 0.45, "Hf": 0.0, "Po": 0.48, "Ta": 0.0}, "threshold_shift_V": -1.766, "largest_force_left_eV_per_angstrom": 0.643, "dopants": {"Po": {"effective_coordination_number": 3.8, "oxygen_bond_angstrom": 2.1, "share_of_its_oxygens_on_Si": 0.62, "share_of_its_oxygens_on_Hf": 0.19}, "Ta": {"effective_coordination_number": 5.21, "oxygen_bond_angstrom": 1.95, "share_of_its_oxygens_on_Si": 0.32, "share_of_its_oxygens_on_Hf": 0.59}}, "Si_O_Si_bridges": 37, "oxygens_on_one_Si": 22, "O_O_bonds": 0}, "structure_from_the_learned_potentials": {"cell_angstrom": [10.5, 10.5, 30.0], "elements": "Si Si O O O O Si Si O Si Si Si O O Si O O O O O Si Si Si O Si Si O O Si Si O Si O O O O O Si Si O O O O O O O O O O O Si O Si O O O Si O O O Si O O O O O O O O Si Si O O O O O Hf Hf Hf O O O Hf O O O O O Hf O Hf O Hf O O O O Hf O O Hf O Hf Hf Hf O O Hf Hf O Hf O O O O O Hf O O O O O Hf Hf Hf O Hf O Hf O O O O O O Hf O O O O O Hf O Hf O O O O Po O O O O Po O Po Po O O O O O O Ta Ta Ta O O Ta O", "tags": "11101110100010000010101010011111000100001110011001001010010111100110010111211111121212222121212112221222111211222212111221212112221111222222112111111111111111111111111111", "positions_angstrom": [[1.362, 9.994, 12.487], [7.934, 1.19, 9.337], [2.147, 5.784, 9.799], [2.651, 1.291, 7.401], [3.803, 0.537, 17.004], [6.008, 7.284, 12.252], [3.31, 6.672, 14.812], [8.625, 1.405, 6.291], [8.601, 6.594, 12.232], [2.862, 2.906, 7.331], [1.826, 6.92, 8.684], [10.411, 3.842, 6.242], [2.167, 7.341, 15.729], [6.499, 3.457, 7.565], [7.624, 4.631, 7.609], [4.256, 3.054, 6.41], [7.015, 5.874, 6.785], [8.949, 10.359, 5.869], [3.863, 8.084, 10.843], [7.37, 8.236, 5.743], [9.714, 1.666, 11.712], [3.783, 0.12, 7.438], [3.301, 4.602, 10.017], [3.461, 9.398, 6.407], [4.603, 8.108, 12.312], [7.291, 8.768, 8.949], [8.755, 1.414, 7.934], [7.62, 8.074, 10.364], [1.276, 3.812, 12.172], [7.51, 7.865, 11.99], [0.125, 0.551, 12.492], [6.718, 4.056, 15.882], [2.096, 7.242, 5.538], [6.136, 8.044, 8.059], [7.091, 1.838, 5.805], [1.779, 3.028, 13.472], [9.135, 4.276, 7.154], [0.604, 6.722, 6.025], [6.324, 7.329, 6.596], [3.176, 3.6, 8.79], [4.927, 9.674, 12.528], [3.338, 2.108, 15.108], [5.085, 2.221, 18.906], [7.843, 4.937, 9.172], [9.776, 2.42, 5.66], [4.879, 4.996, 10.053], [1.626, 8.326, 9.479], [1.421, 3.504, 6.824], [3.222, 7.095, 7.861], [0.636, 5.301, 12.501], [3.409, 7.758, 6.383], [8.639, 8.682, 7.99], [8.279, 2.168, 14.207], [4.869, 7.239, 5.874], [0.178, 2.946, 11.35], [10.0, 7.893, 5.76], [8.78, 8.806, 6.342], [8.435, 2.214, 12.551], [7.026, 10.352, 9.197], [7.699, 3.619, 14.663], [1.626, 3.889, 17.363], [9.806, 2.058, 14.676], [2.723, 3.952, 11.398], [5.224, 0.85, 7.214], [3.758, 9.966, 8.899], [3.013, 5.197, 14.188], [6.898, 2.312, 9.947], [0.204, 5.249, 5.405], [0.657, 6.54, 7.643], [2.948, 9.178, 10.061], [5.748, 2.313, 6.693], [9.167, 0.982, 10.379], [1.304, 9.438, 20.953], [3.642, 2.167, 20.919], [7.961, 2.415, 24.59], [7.025, 0.667, 19.176], [7.834, 9.292, 19.169], [4.766, 3.8, 20.457], [4.712, 7.182, 20.455], [1.162, 8.348, 18.061], [5.184, 3.746, 15.304], [2.711, 5.92, 24.584], [0.155, 7.828, 20.065], [10.403, 2.418, 24.533], [2.239, 10.168, 11.139], [7.963, 5.914, 24.585], [2.704, 9.419, 24.587], [10.356, 7.671, 22.576], [9.108, 7.667, 24.162], [3.304, 7.993, 19.44], [6.521, 9.415, 23.062], [8.685, 4.276, 19.722], [9.108, 0.664, 24.165], [3.717, 10.409, 19.71], [7.634, 4.162, 22.773], [5.602, 6.754, 18.67], [10.054, 6.491, 18.499], [3.855, 0.666, 24.163], [5.107, 0.665, 22.578], [7.636, 0.663, 22.777], [0.069, 4.227, 20.398], [5.107, 7.664, 22.576], [3.855, 7.668, 24.16], [3.857, 4.167, 24.164], [7.366, 2.691, 18.949], [3.791, 5.482, 20.599], [0.805, 6.033, 20.9], [1.271, 5.92, 23.057], [5.362, 0.725, 20.421], [6.243, 9.312, 20.734], [6.521, 5.914, 23.062], [7.635, 7.666, 22.775], [5.107, 4.165, 22.58], [10.358, 0.666, 22.577], [1.478, 0.505, 18.614], [10.404, 5.919, 24.53], [1.191, 1.595, 15.023], [7.584, 7.769, 17.91], [0.77, 8.457, 12.674], [2.385, 7.67, 22.768], [2.386, 0.669, 22.771], [4.642, 8.629, 17.138], [6.52, 2.412, 23.063], [4.492, 2.367, 16.996], [1.268, 9.42, 23.057], [6.454, 2.484, 20.974], [2.052, 0.811, 20.504], [10.399, 9.42, 24.532], [1.272, 2.418, 23.059], [2.71, 2.419, 24.588], [9.741, 9.852, 19.329], [6.783, 8.496, 15.43], [6.543, 6.116, 20.975], [6.255, 4.383, 19.112], [5.146, 9.415, 24.53], [9.108, 4.164, 24.16], [5.152, 2.415, 24.536], [5.154, 5.919, 24.536], [7.956, 9.415, 24.595], [2.386, 4.168, 22.773], [4.712, 6.496, 15.586], [7.567, 6.042, 19.257], [10.358, 4.164, 22.574], [3.013, 9.399, 18.069], [0.971, 5.107, 16.511], [0.455, 0.044, 16.089], [9.259, 2.061, 18.294], [3.609, 7.618, 13.479], [6.66, 4.194, 10.81], [8.554, 10.103, 17.156], [1.207, 4.034, 18.878], [1.072, 2.482, 16.76], [3.244, 3.828, 17.362], [10.482, 6.932, 11.514], [8.015, 9.085, 12.851], [8.517, 9.448, 15.09], [4.439, 0.286, 14.194], [0.926, 2.433, 20.965], [8.648, 7.699, 20.251], [6.688, 2.812, 16.967], [5.267, 4.23, 12.611], [4.551, 1.812, 12.931], [6.975, 5.479, 16.574], [10.196, 0.542, 17.807], [0.502, 6.944, 16.861], [5.924, 7.348, 16.8], [9.701, 7.554, 15.745], [2.239, 10.48, 13.791], [3.984, 3.592, 13.758], [7.367, 0.886, 14.651]]}, "structure_after_r2SCAN": {"cell_angstrom": [10.5, 10.5, 30.0], "elements": "Si Si O O O O Si Si O Si Si Si O O Si O O O O O Si Si Si O Si Si O O Si Si O Si O O O O O Si Si O O O O O O O O O O O Si O Si O O O Si O O O Si O O O O O O O O Si Si O O O O O Hf Hf Hf O O O Hf O O O O O Hf O Hf O Hf O O O O Hf O O Hf O Hf Hf Hf O O Hf Hf O Hf O O O O O Hf O O O O O Hf Hf Hf O Hf O Hf O O O O O O Hf O O O O O Hf O Hf O O O O Po O O O O Po O Po Po O O O O O O Ta Ta Ta O O Ta O", "tags": "11101110100010000010101010011111000100001110011001001010010111100110010111211111121212222121212112221222111211222212111221212112221111222222112111111111111111111111111111", "positions_angstrom": [[1.398, 9.814, 12.544], [7.957, 1.176, 9.361], [2.171, 5.773, 9.784], [2.651, 1.291, 7.401], [4.118, 0.282, 17.033], [6.17, 7.0, 12.061], [3.547, 6.341, 14.588], [8.625, 1.405, 6.291], [8.734, 6.423, 12.059], [2.862, 2.906, 7.331], [1.826, 6.92, 8.684], [10.411, 3.842, 6.242], [2.407, 7.214, 15.288], [6.499, 3.457, 7.565], [7.624, 4.631, 7.609], [4.256, 3.054, 6.41], [7.015, 5.874, 6.785], [8.949, 10.359, 5.869], [4.049, 8.003, 10.673], [7.37, 8.236, 5.743], [9.809, 1.537, 11.713], [3.783, 0.12, 7.438], [3.336, 4.592, 10.017], [3.461, 9.398, 6.407], [4.73, 7.777, 12.163], [7.291, 8.768, 8.949], [8.755, 1.414, 7.934], [7.691, 8.086, 10.339], [1.435, 3.591, 12.229], [7.648, 7.723, 11.945], [0.145, 0.324, 12.426], [6.9, 3.793, 15.96], [2.096, 7.242, 5.538], [6.136, 8.044, 8.059], [7.091, 1.838, 5.805], [2.108, 2.682, 13.372], [9.135, 4.276, 7.154], [0.604, 6.722, 6.025], [6.324, 7.329, 6.596], [3.176, 3.6, 8.79], [4.973, 9.245, 12.754], [3.476, 1.83, 15.245], [5.342, 1.829, 18.986], [7.843, 4.937, 9.172], [9.776, 2.42, 5.66], [4.916, 4.95, 10.093], [1.66, 8.308, 9.505], [1.421, 3.504, 6.824], [3.222, 7.095, 7.861], [0.747, 5.048, 12.666], [3.409, 7.758, 6.383], [8.639, 8.682, 7.99], [8.571, 2.113, 14.2], [4.869, 7.239, 5.874], [0.354, 2.755, 11.352], [10.0, 7.893, 5.76], [8.78, 8.806, 6.342], [8.55, 2.138, 12.541], [7.026, 10.352, 9.197], [7.894, 3.505, 14.722], [1.927, 3.897, 17.533], [10.148, 2.289, 14.372], [2.765, 3.91, 11.345], [5.224, 0.85, 7.214], [3.758, 9.966, 8.899], [3.248, 4.773, 14.252], [6.948, 2.325, 9.971], [0.204, 5.249, 5.405], [0.657, 6.54, 7.643], [3.029, 9.111, 10.073], [5.748, 2.313, 6.693], [9.207, 0.934, 10.353], [1.447, 9.181, 21.095], [3.816, 1.908, 20.981], [8.039, 2.133, 24.72], [7.303, 0.354, 19.364], [8.018, 8.921, 19.304], [4.898, 3.559, 20.599], [4.578, 6.912, 20.505], [1.475, 8.85, 17.242], [5.383, 3.419, 15.37], [2.789, 5.637, 24.714], [0.29, 7.537, 20.422], [10.481, 2.135, 24.663], [2.376, 10.001, 11.257], [8.041, 5.631, 24.715], [2.783, 9.136, 24.718], [10.435, 7.388, 22.706], [9.186, 7.384, 24.293], [3.125, 7.674, 19.422], [6.599, 9.132, 23.193], [8.81, 4.078, 19.718], [9.187, 0.382, 24.295], [3.918, 10.073, 19.895], [7.712, 3.879, 22.903], [5.545, 6.489, 18.739], [10.853, 6.849, 18.516], [3.933, 0.384, 24.293], [5.185, 0.382, 22.708], [7.714, 0.38, 22.907], [0.17, 3.897, 20.535], [5.186, 7.382, 22.706], [3.933, 7.385, 24.29], [3.935, 3.884, 24.295], [7.546, 2.377, 19.075], [3.792, 5.18, 20.671], [0.884, 5.687, 21.06], [1.35, 5.637, 23.187], [5.582, 0.425, 20.558], [6.414, 9.004, 20.832], [6.599, 5.631, 23.192], [7.713, 7.384, 22.905], [5.185, 3.883, 22.71], [10.436, 0.384, 22.707], [1.673, 0.437, 18.747], [10.482, 5.636, 24.66], [1.302, 1.599, 15.129], [7.619, 7.402, 18.048], [0.826, 8.27, 12.684], [2.463, 7.388, 22.899], [2.464, 0.387, 22.902], [4.637, 8.27, 17.13], [6.598, 2.13, 23.193], [4.736, 2.139, 17.141], [1.347, 9.137, 23.188], [6.61, 2.227, 21.082], [2.258, 0.565, 20.666], [10.477, 9.137, 24.662], [1.35, 2.136, 23.19], [2.788, 2.136, 24.719], [9.956, 9.436, 19.481], [6.893, 8.352, 15.624], [6.426, 5.77, 21.082], [6.323, 4.042, 19.169], [5.224, 9.132, 24.66], [9.186, 3.881, 24.29], [5.23, 2.132, 24.667], [5.232, 5.636, 24.666], [8.034, 9.133, 24.726], [2.464, 3.886, 22.903], [4.973, 6.352, 15.339], [7.446, 5.726, 19.426], [10.436, 3.882, 22.705], [3.228, 9.252, 18.136], [1.57, 5.232, 16.701], [0.256, 0.195, 16.06], [9.495, 1.651, 18.499], [3.684, 6.952, 13.047], [6.706, 4.168, 10.852], [8.73, 9.683, 17.32], [1.269, 3.905, 18.974], [1.282, 2.662, 16.696], [3.525, 3.575, 17.681], [10.692, 6.651, 11.614], [8.107, 8.828, 12.941], [8.661, 9.241, 15.228], [4.326, -0.146, 14.378], [1.07, 2.144, 21.069], [8.777, 7.229, 20.312], [6.935, 2.566, 17.054], [5.384, 3.693, 12.512], [4.719, 1.334, 13.135], [7.004, 5.233, 16.642], [10.395, 0.143, 17.969], [0.929, 7.063, 16.724], [6.018, 7.077, 16.832], [9.93, 7.42, 15.713], [2.219, 10.26, 13.895], [4.18, 3.161, 13.847], [7.871, 0.805, 14.771]]}, "run_times": ["melt and quench of 2 cells with the learned potential PET-MAD, 64 runs (170 atoms): 2,126 to 9,686 s each on 4 vCPUs (AMD EPYC, Intel Xeon).", "r²SCAN relaxation, 126 runs (170 atoms): 477 to 2,727 s each on 16 vCPUs (AMD EPYC, Intel Xeon).", "HSE06 single point, 4 runs (170 atoms): 732 to 1,342 s each on 16 vCPUs (AMD EPYC, Intel Xeon)."]}